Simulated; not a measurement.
{"formula": "Ba2Cu3O4I2", "space_group": "I4/mmm", "property": "band gap", "method": {"name": "HSE06, without phonons or spin–orbit coupling", "program": "dft", "known_error": "In our tests on nine magnetic oxides of copper, HSE06's gap was always wider than the measured one, by 1.4 eV on average."}, "notes": ["The least direct gap is taken within one spin.", "Spin–orbit coupling, which is left out, may narrow this gap.", "In our tests on 207 iodides, it took 0.2 eV off the gap in the median, and up to 0.5.", "HSE06 with spin–orbit coupling isn't set up here for magnets.", "Coordinates of k are in the reciprocal axes of the conventional cell.", "The remaining notes are on the crystal's structure and ground state.", "Without a U, r²SCAN can turn an insulating oxide or halide with moments into a metal.", "r²SCAN can give a metal moments that are too large, or that the real one lacks, and can choose the wrong order."], "caution": "The crystal's structure or ground state is in some doubt; see the notes after the results.", "values": {"band_gap_eV": 1.88, "gap_type": "indirect", "valence_top_at": "zone-boundary point k = (0, 0, 1)", "conduction_bottom_at": "zone-boundary point k = (0.5, 0.5, 0.5)", "least_direct_gap_eV": 2.19, "least_direct_gap_at": "zone-boundary point k = (0.5, 0.5, 0.5)", "band_gap_with_spin_orbit_eV": null, "sizes_of_the_largest_moments_within_atomic_spheres_μB": {"Cu": 0.72}}, "structure": {"cell": {"a": 5.569, "c": 16.031}, "sites": [["Ba", "4e", 0, 0, 0.38], ["Cu", "2a", 0, 0, 0], ["Cu", "4c", 0, 0.5, 0], ["O", "8h", 0.245, 0.245, 0], ["I", "4d", 0, 0.5, 0.25]], "relaxed_in": "r²SCAN", "starting_structure": "a calculated one, made by putting other elements into a structure from the Materials Project or the Crystallography Open Database and relaxing it with the learned potential PET-OMat"}, "ground_state": {"method": "r²SCAN", "program": "dft", "energy_above_hull_meV_per_atom": 36, "band_gap_eV": 0.0, "band_gap_with_spin_orbit_eV": 0.0, "magnetic_order": "ferrimagnetic", "kind_of_order_is_decided_in_this_method": false}, "notes_on_the_results": {"notes": ["Both edges belong to the majority spin.", "The structure was relaxed as a metal's, since r²SCAN leaves it no gap.", "The remaining notes are on the crystal's structure and ground state.", "The magnetic order is undecided, since the lowest states are too close to rank with confidence."]}, "run_times": {"this_property": ["HSE06 single point with band energies, 4 runs (11 atoms, 64 k-points, spin-polarised): from 42 s (bands at 6 k-points) to 95 s (bands at 5 k-points) on 16 vCPUs, summing to 4.7 min."]}}